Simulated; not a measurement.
{"formula": "RbMnSn2Br8", "space_group": "P-1", "property": "orbital make-up of the electronic states", "method": {"name": "r²SCAN+U+rVV10 (U = 1.7 eV on Mn), with Löwdin's projections of the states", "program": "our DFT code", "known_error": "In our tests on eleven compounds of Cr to Ni, VASP's U, which acts on other orbitals than our DFT code's, gave the d states 1 to 9 points more of the valence edge, in one made the lowest empty state another band's, and moved the d states' centre up by up to 0.4 eV and the anion's p down by up to 0.6 in the five where those were compared, while another choice of orbitals often changes a share by 10 to 60% of itself."}, "notes": ["Our DFT code projects the states on free atoms' orbitals, made orthogonal by Löwdin's method, and our own script averages over energy, so counts and shares are approximate.", "A shell's centre is the mean energy of the middle 80% of its filled states, over all its element's atoms, and its marks are the means around their 10% and 90% points. Its count includes its share of the bonds, so a formally empty shell has one too.", "Energies are from the Fermi level, and states are counted down to −12 eV, or −17 for Rb 4p, Sn 5s, Sn 5p and Br 4p. A shell may have gaps between its marks, so its centre is a mean and needn't be a level. Weight in a distant band can pull a mark far out, and the centre too.", "The U lowers the filled states of the shell that it acts on and raises the empty ones, so these figures depend on its size.", "Densities of states are of both spins, and are converged to about 5%, except beside narrow peaks and in dips. Those at the Fermi level are averaged over about 0.1 eV, so beside a steep edge they take in its tail.", "The empty d shell of Rb isn't projected on, though those of Ca, Sr and Ba are. So the other atoms' figures take in part of that weight, and can read up to about a fifth higher than they would beside one of those three.", "The rest of the states lies in shells that aren't named, such as most elements' outer s, or in no orbital, as between the atoms. Most metals' empty p shells aren't projected on, so their neighbours' counts and shares take in part of that weight.", "These states are calculated without spin–orbit coupling, which would split Br 4p, Rb 4p and Sn 5p.", "The remaining notes are on the crystal's structure and ground state.", "r²SCAN+U+rVV10 can choose the wrong magnetic order, or give one to a crystal that really has none."], "caution": "The crystal's structure or ground state is in some doubt; see the notes after the results.", "structure": {"cell": {"a": 6.746, "b": 7.116, "c": 8.735, "alpha": 82.24, "beta": 70.75, "gamma": 90.67}, "sites": [["Rb", "1a", 0, 0, 0], ["Mn", "1b", 0, 0, 0.5], ["Sn", "2i", 0.4637, 0.3972, 0.2585], ["Br", "2i", 0.1482, 0.2837, 0.5852], ["Br", "2i", 0.2168, 0.7767, 0.6381], ["Br", "2i", 0.2261, 0.5591, 0.059], ["Br", "2i", 0.3484, 0.0533, 0.2118]], "relaxed_in": "r²SCAN+U+rVV10 (U = 1.7 eV on Mn)", "starting_structure": "a calculated one from the Alexandria database"}, "values": {"filled_shells": {"Rb 4p": {"electrons_per_atom": 6.0, "centre_eV": -10.23, "lower_mark_eV": -10.3, "upper_mark_eV": -10.2}, "Mn 3d": {"electrons_per_atom": 5.2, "centre_eV": -3.88, "lower_mark_eV": -4.6, "upper_mark_eV": -1.7}, "Sn 5s": {"electrons_per_atom": 1.8, "centre_eV": -5.38, "lower_mark_eV": -8.4, "upper_mark_eV": -0.4}, "Sn 5p": {"electrons_per_atom": 1.6, "centre_eV": null, "lower_mark_eV": null, "upper_mark_eV": -1.4}, "Br 4p": {"electrons_per_atom": 5.4, "centre_eV": -2.3, "lower_mark_eV": -4.3, "upper_mark_eV": -1.0}}, "states_at_the_fermi_level_per_eV_per_atom": 0.16, "mean_states_per_eV_per_atom_in_ranges_from_the_fermi_level": {"−1.5 to 0 eV": 0.75, "−0.3 to 0 eV": 0.28, "0 to 0.3 eV": 0.28, "0 to 1.5 eV": 0.056}, "shares_at_the_fermi_level_percent": {"Br 4p": 65, "Sn 5s": 20, "Mn 3d": 7, "Sn 5p": 6, "the rest": 2}, "states_at_the_fermi_level_per_eV_per_atom_of_its_element": {"Mn 3d": 0.14, "Sn 5s": 0.19, "Sn 5p": 0.054, "Br 4p": 0.16}}, "ground_state": {"method": "r²SCAN+U+rVV10", "program": "our DFT code", "energy_above_hull_meV_per_atom": 124, "magnetic_order": "antiferromagnetic", "kind_of_order_is_decided_in_this_method": false}, "notes_on_the_results": {"notes": ["Part of Sn 5p lies far down, among the s bands, which pull its lower mark down to −14.7 eV, and can pull its centre too, which comes out at −4.55 eV, so neither is given as a value.", "Within 1.5 eV of the Fermi level the density of states, per eV and atom and averaged over about 0.1 eV, is highest (1.59) at −1.45 eV. Within 1.5 eV of the Fermi level it is lowest (0.000) at the upper end of that range.", "The remaining notes are on the crystal's structure and ground state.", "The magnetic order is undecided, since the lowest states are too close to rank with confidence.", "The electrons with a U may settle in several states, and this is the lowest that a search found in this cell.", "The ground state's Fermi level lies about 0.3 eV below a gap of about 2.8 eV, with 2 holes between them for every 24 atoms.", "The crystal comes out as a metal with its U, which suits insulators: a U favours moments, and an order of charges or orbitals that would open a gap can be missed."]}, "run_times": {"this_property": ["Our DFT code, r²SCAN+U+rVV10 single point with density of states (24 atoms, 72 k-points, 462-point k-mesh for the density of states, spin-polarised): 7.3 min on 16 vCPUs (Intel Xeon)."]}}